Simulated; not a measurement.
{"formula": "Y5ScSe6", "space_group": "C2/m", "property": "Bader charges", "method": {"name": "r²SCAN, with Bader's analysis of the density", "program": "our DFT code", "known_error": "In our tests on over 100 crystals, our DFT code's and VASP's mean charges of an element differed by 0.01 e in the median, and by about 0.3 e at most, in perchlorates, where our DFT code's match a calculation with all the electrons."}, "notes": ["A Bader charge is not an oxidation state: in a salt it's usually smaller, and in an alloy it also counts how the atoms share the space.", "Our own script averages the atoms' charges, and gives any maximum of the density on a bond between two like atoms of a non-metal or metalloid to those atoms.", "Electrons between the atoms, as in an electride, count as an atom's unless the density has a maximum there."], "values": {"mean_charges_e": {"Y": 1.68, "Sc": 1.56, "Se": -1.66}, "mean_basin_volumes_Å3": {"Y": 16.1, "Sc": 12.2, "Se": 31.2}}, "structure": {"cell": {"a": 6.986, "b": 12.141, "c": 7.005, "beta": 109.59}, "sites": [["Y", "2a", 0, 0, 0], ["Y", "4g", 0, 0.3284, 0], ["Y", "4h", 0, 0.1666, 0.5], ["Sc", "2d", 0, 0.5, 0.5], ["Se", "4i", 0.2584, 0, 0.7478], ["Se", "8j", 0.2431, 0.338, 0.7433]], "relaxed_in": "r²SCAN", "starting_structure": "a calculated one from the Alexandria database"}, "ground_state": {"method": "r²SCAN", "program": "our DFT code", "energy_above_hull_meV_per_atom": 13, "magnetic_order": "none"}, "run_times": {"this_property": ["Our DFT code, r²SCAN single point with Bader charges (12 atoms, 288 k-points): 17 s on 16 vCPUs (AMD EPYC)."]}}